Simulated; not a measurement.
{"formula": "Y5Te5Se2", "space_group": "C2/m", "property": "Bader charges", "method": {"name": "r²SCAN+rVV10, with Bader's analysis of the density", "program": "our DFT code", "known_error": "In our tests on over 100 crystals, our DFT code's and VASP's mean charges of an element differed by 0.01 e in the median, and by about 0.3 e at most, in perchlorates, where our DFT code's match a calculation with all the electrons."}, "notes": ["Sites are numbered by element in the order of the structure's list, and are given only where an element's atoms differ by 0.05 e or more.", "A Bader charge is not an oxidation state: in a salt it's usually smaller, and in an alloy it also counts how the atoms share the space.", "Our own script averages the atoms' charges, and gives any maximum of the density on a bond between two like atoms of a non-metal or metalloid to those atoms.", "Electrons between the atoms, as in an electride, count as an atom's unless the density has a maximum there.", "The values leave out spin–orbit coupling."], "structure": {"cell": {"a": 14.055, "b": 4.185, "c": 12.671, "beta": 105.61}, "sites": [["Y", "2a", 0, 0, 0], ["Y", "4i", 0.109, 0, 0.4093], ["Y", "4i", 0.3154, 0, 0.1938], ["Te", "2d", 0, 0.5, 0.5], ["Te", "4i", 0.2525, 0, 0.6468], ["Te", "4i", 0.3369, 0, 0.9476], ["Se", "4i", 0.0383, 0, 0.7904]], "relaxed_in": "r²SCAN+rVV10", "starting_structure": "a calculated one from the Alexandria database"}, "values": {"mean_charges_e": {"Y": 1.85, "Te": -1.31, "Se": -1.35}, "charges_of_unlike_sites_e": {"Y1": 1.84, "Y2": 1.82, "Y3": 1.89, "Te1": -1.34, "Te2": -1.32, "Te3": -1.28}, "mean_basin_volumes_Å3": {"Y": 16.4, "Te": 41.1, "Se": 35.6}}, "ground_state": {"method": "r²SCAN+rVV10", "program": "our DFT code", "energy_above_hull_meV_per_atom": 33, "magnetic_order": "none"}, "run_times": {"this_property": ["Our DFT code, r²SCAN+rVV10 single point with Bader charges (12 atoms, 288 k-points): 15 s on 16 vCPUs (AMD EPYC)."]}}